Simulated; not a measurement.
{"formula": "Fr3Mn2Br7", "space_group": "I4/mmm", "property": "effective masses", "method": {"name": "r²SCAN+U+rVV10 without spin–orbit coupling or phonons, as the bare bands' conductivity masses, averaged over each edge's carriers at 300 K", "program": "The DFT code and BoltzTraP2 26.3.1"}, "notes": ["A carrier's mass is the harmonic mean over directions.", "The distance to the next band is the least at one k-point, among the states within 0.1 eV of the edge.", "Spin–orbit coupling on its heavy atoms can change the masses markedly.", "The moments are held in their order, which a real crystal may have lost at 300 K. Another order, even of nearly the same energy, can halve or double a heavy mass.", "These masses can depend strongly on the U, and with the same U two codes differed by a quarter in one of our tests. Real carriers in such a crystal may hop as small polarons, which are left out.", "The remaining notes are on the crystal's structure and ground state.", "Nearly all the compounds of Fr from which the hull is built are copies of like elements' compounds, so a missing competing phase is likelier than usual.", "In our tests on five chlorides and bromides, the gap in r²SCAN with a U was up to 1.5 eV too narrow.", "r²SCAN+U+rVV10 can choose the wrong magnetic order, or give one to a crystal that really has none."], "caution": "Some of these results are doubtful; see the notes after them.", "structure": {"cell": {"a": 5.416, "c": 28.602}, "sites": [["Fr", "2a", 0, 0, 0], ["Fr", "4e", 0, 0, 0.1826], ["Mn", "4e", 0, 0, 0.4042], ["Br", "2b", 0, 0, 0.5], ["Br", "4e", 0, 0, 0.3113], ["Br", "8g", 0, 0.5, 0.0932]], "relaxed_in": "r²SCAN+U+rVV10 (U = 1.7 eV on Mn)", "starting_structure": "a guess, made by putting other elements into another crystal's structure, with its cell estimated from like compounds, by learned potentials and a fit to DFT's volumes"}, "values": {"electron_mass_mₑ": 0.39, "electron_masses_by_direction_mₑ": {"in the ab plane": 0.32, "along c": 0.73}, "electron_density_of_states_mass_mₑ": 0.4, "effective_density_of_conduction_states_at_300_K_per_cm3": 6.3e+18, "distance_to_the_next_conduction_band_of_its_spin_eV": 0.19, "hole_mass_mₑ": 3.6, "hole_masses_by_direction_mₑ": {"in the ab plane": 4.6, "along c": 2.6}, "hole_density_of_states_mass_mₑ": 6.9, "effective_density_of_valence_states_at_300_K_per_cm3": 4.5e+20, "distance_to_the_next_valence_band_of_its_spin_eV": 0.0}, "ground_state": {"method": "r²SCAN+U+rVV10", "program": "dft", "energy_above_hull_meV_per_atom": 20, "magnetic_order": "antiferromagnetic"}, "notes_on_the_results": {"notes": ["The magnetic cell is twice as large as the crystal's primitive cell. That folds the bands, so the next band can be the same one, brought from another wavevector."], "on_the_method": {"known_error": "We have no test on magnets or on bands as narrow as its holes', whose masses depend strongly on the functional and the U, and whose real carriers often hop as small polarons."}}, "run_times": {"this_property": ["r²SCAN+U+rVV10 single point with band energies, 7 runs (24 atoms, 64 k-points, spin-polarised): from 64 s (bands at 1 k-point) to 14 min (bands at 320 k-points) on 16 vCPUs (Intel Xeon), summing to 40 min.", "BoltzTraP2, band interpolation and Boltzmann transport (24 atoms, 24 bands, 464 irreducible k-points): 10 s on 4 vCPUs (AMD EPYC).", "Together these used 11 vCPU-hours."]}}